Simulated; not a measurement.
{"formula": "BaV2SiO8", "space_group": "P-3", "property": "band gap", "method": {"name": "HSE06, without phonons or spin–orbit coupling, but for the values that name the coupling", "program": "dft"}, "notes": ["HSE06's band edges were sought on its k-mesh, at points where the ground state's bands lie at or near their edges, and where its own levels pointed to a narrower gap. So a place that symmetry doesn't fix is usually taken from those bands, and is only rough.", "Coordinates of k are in the reciprocal axes of the conventional cell."], "values": {"band_gap_eV": 4.86, "gap_type": "indirect", "valence_top_at": "A", "conduction_bottom_at": "near k = (0.66, −0.34, 0.11)", "least_direct_gap_eV": 4.96, "least_direct_gap_at": "M", "band_gap_with_spin_orbit_eV": 4.85}, "structure": {"cell": {"a": 5.181, "c": 7.133}, "sites": [["Ba", "1a", 0, 0, 0], ["V", "2d", "1/3", "2/3", 0.285], ["Si", "1b", 0, 0, 0.5], ["O", "2d", "1/3", "2/3", 0.0532], ["O", "6g", 0.0841, 0.3065, 0.3522]], "relaxed_in": "r²SCAN", "starting_structure": "a calculated one from the Alexandria database"}, "ground_state": {"method": "r²SCAN", "program": "dft", "energy_above_hull_meV_per_atom": 36, "band_gap_eV": 3.67, "magnetic_order": "none"}, "notes_on_the_results": {"notes": ["The gap with spin–orbit coupling is HSE06's, less the 0.01 eV that the coupling takes from the gap in r²SCAN on this structure."], "on_the_method": {"known_error": "In our tests on 35 oxides of early transition metals to which it gave over 4 eV, HSE06's gap was always wider than the measured one, mostly an edge of absorption, by 1.0 eV on average."}}, "run_times": {"this_property": ["HSE06 single point with band energies (12 atoms, 36 k-points, bands at 3 k-points): 14 s on 16 vCPUs (AMD EPYC).", "r²SCAN+SOC single point with band energies (12 atoms, 72 k-points, with a search for the band edges over many further k-points): 11 s on 16 vCPUs (AMD EPYC).", "Together these used 6.7 vCPU-minutes.", "Of these, the runs added for a study of the band edges with spin–orbit coupling (methods run: r²SCAN+SOC) used 2.9 vCPU-minutes.", "A calculation may also rest on runs that weren't added for it."]}}